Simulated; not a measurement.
{"layers_of": "C2H5", "formula": "C2H5", "series": "Only the coverage changes.", "face": "Ru(10-11)", "about": "Part of a network of reactions for the thermal atomic layer deposition of Ru on itself. The slab was cut from the crystal at rev-vdW-DF2's lattice (a = 2.711, c = 4.276 Å), and is 6.5 Å thick, with its lowest 50% of atoms held. In rev-vdW-DF2 its surface energy is 10% above that of the lowest face that was tried, (0001). In rev-vdW-DF2's tests of this slab with Cl, CO and an adatom, a finer k-mesh than the energies' moved an energy of adsorption by up to 0.02 eV (1.0%), a wider cell (where the site was the same) by 0.008 eV (0.4%), and more held layers by 0.09 eV (4.8%), where the percentages are of those energies' mean size.", "method": "Plane-wave PAW DFT in our DFT code. rev-vdW-DF2 made the structures and vibrations, from starts that learned potentials proposed, and r²SCAN+rVV10, optB88-vdW and RPBE are single points on those structures. optB88-vdW is close kin to rev-vdW-DF2, so their agreement shows little. RPBE has no dispersion, so it binds large fragments too weakly, to the slab and to each other. A star marks what is adsorbed. Energies are electronic, with no zero-point energy unless they say so. PET-MAD ran with D3 dispersion. The slab is Ru56, with its lowest 28 atoms held, in a cell of 0.93 nm² by 25 Å, with a dipole correction. Its k-mesh is 2×2 shifted for structures and 3×3 for energies, which are extrapolated from a Gaussian smearing of 0.2 eV. Each energy had a search for lower electronic states. rev-vdW-DF2's also tested for a magnet, and the other methods have spin only where it found one. Each layer is the lowest that was found with every copy whole and touching the slab, and with no atom of the slab over about 1.8 Å from its site. It has to repeat with the cell, so an order that doesn't fit is missed. Copies may not come within bonding distance, of about 1.25 single bonds, except by metal, Si or B atoms, or as bare P. Nothing here tests a layer against breaking up, or against a compound of the film.", "known_errors": ["Against 9 binding energies of H, O and small molecules on Ru, Rh and Ir, derived from measurements, the mean absolute error was 0.33 eV (29% of the mean size) in rev-vdW-DF2, 0.49 (43%) in r²SCAN+rVV10, 0.33 (29%) in optB88-vdW and 0.29 (25%) in RPBE. In rev-vdW-DF2, all of them were too strong. RPBE's error is mostly that of NH₃ and two alkanes, which it binds too weakly or not at all. In rev-vdW-DF2, 7 differences between them of over 0.2 eV (0.61 on average) were 25% off, and 100% had the right sign. So rev-vdW-DF2 missed our pass mark (0.2 eV and 25%, with differences under 50% off and 85% right in sign). Trends between faces are barely tested. No measured case had a halogen, a precursor or a large ligand, or was on Mo or a compound.", "Against the 7 densest layers seen in vacuum on Ru and Rh, the mean absolute error was 0.10 of a layer (17% of the mean size) in rev-vdW-DF2, 0.14 (23%) in r²SCAN+rVV10, 0.10 (17%) in optB88-vdW and 0.08 (14%) in RPBE. Ours end where one more molecule binds by under 30 kT, partly at assumed temperatures, and Cl's and Br's were 56% and 31% too dense in rev-vdW-DF2, though slow sticking may limit the measured ones. Against 2 measured falls of binding with coverage on Ru, the mean absolute error was 0.18 eV (41% of the mean size) in rev-vdW-DF2, 0.15 (34%) in r²SCAN+rVV10, 0.18 (40%) in optB88-vdW and 0.07 (16%) in RPBE. So rev-vdW-DF2 met our pass mark (20% in the layers, and 0.2 eV and 50% in the falls). No measured case was of a large ligand, or on Mo or a compound.", "For 42 random fragments and faces, a search twice as long from another seed differed by 0.010 eV a copy on average over 216 counts (4% of their mean change with coverage), and 0.24 at worst, where no atom of the slab had moved by over 0.8 Å. Where one had, it was 0.037 eV a copy on average over 69 counts (11% of their mean change with coverage), and 0.23 at worst.", "In 54 random cases with no spin in the narrower cells, VASP's r²SCAN+rVV10 gave the changes in a copy's mean energy with coverage within 0.011 eV of this program's on average (2.4% of their mean size), and 0.05 eV at worst."], "search": "At each count the learned potential PET-MAD began 48 to 112 relaxations, of ordered and random arrangements and of changes to the lowest. Another learned potential also ranked the lowest, with short anneals. DFT relaxed up to 5 of each count, and a lower one may exist.", "reaction": "2 CH4(g) → C2H5* + 1.5 H2(g)", "how_to_read": "A further copy's energy is the mean for those added since the row before. Structures have z from the clean slab's highest atom, and leave out H. Distances between copies leave out H.", "clean_face_in_rev-vdW-DF2": {"sides_Å": [[9.76, 0.0], [-4.88, 9.49]], "repeats_of_its_smallest_cell": 7, "work_function_eV": 5.2, "highest_atoms_Å": "Ru 1.23 8.14 -2.28; Ru 1.23 5.43 -2.28; Ru 6.10 6.79 -2.28; Ru 1.23 2.72 -2.28; Ru 6.10 4.07 -2.28; Ru 1.23 0.01 -2.28; Ru 6.10 1.36 -2.28; Ru 3.48 6.78 -1.94; Ru 3.48 4.07 -1.94; Ru -1.40 5.43 -1.94; Ru 3.48 1.36 -1.94; Ru -1.40 2.72 -1.94; Ru -1.40 8.14 -1.94; Ru 8.35 0.00 -1.94; Ru 0.13 6.78 -0.28; Ru 0.13 4.07 -0.28; Ru 5.01 5.43 -0.28; Ru 0.13 1.36 -0.29; Ru 5.01 2.72 -0.28; Ru 5.01 8.14 -0.29; Ru 5.01 0.01 -0.28; Ru 2.35 8.14 0.00; Ru 2.35 5.43 0.00; Ru -2.53 6.78 0.00; Ru 2.35 2.72 0.00; Ru 7.22 4.07 0.00; Ru 2.35 0.01 0.00; Ru 7.22 1.36 0.00"}, "layers": [{"copies": 1, "per_nm²": 1.1, "each_further_copy_eV": {"rev-vdW-DF2": 0.52, "r²SCAN+rVV10": 0.47, "optB88-vdW": 0.61, "RPBE": 1.43, "range": "0.96 eV, 127% of their mean size (0.14 eV without RPBE)", "signs": "agree"}, "in_rev-vdW-DF2": {"copies_by_their_bonds": {"C to 3 Ru; H to 1 Ru (×2)": 1}, "bonds_to_the_slab_Å": {"C–Ru": "2.17 to 2.36", "H–Ru": "1.93"}, "mean_bader_charge_e": -0.26, "work_function_eV": 4.66, "largest_move_of_a_slab_atom_Å": 0.05, "structure_Å": "C 6.18 0.01 1.60; C 5.17 0.01 2.76"}}, {"copies": 2, "per_nm²": 2.2, "each_further_copy_eV": {"rev-vdW-DF2": 0.6, "r²SCAN+rVV10": 0.54, "optB88-vdW": 0.72, "RPBE": 1.6, "range": "1.06 eV, 123% of their mean size (0.18 eV without RPBE)", "signs": "agree"}, "mean_of_all_copies_eV": {"rev-vdW-DF2": 0.56, "r²SCAN+rVV10": 0.51, "optB88-vdW": 0.67, "RPBE": 1.52}, "in_rev-vdW-DF2": {"copies_by_their_bonds": {"C to 1 Ru; C to 3 Ru; H to 1 Ru (×2)": 1, "C to 3 Ru; H to 1 Ru (×2)": 1}, "bonds_to_the_slab_Å": {"C–Ru": "2.18 to 2.45", "H–Ru": "1.92 to 2.00"}, "to_the_nearest_other_copy_Å": "4.56", "mean_bader_charge_e": -0.28, "work_function_eV": 4.04, "largest_move_of_a_slab_atom_Å": 0.08, "structure_Å": "C -3.39 5.39 1.63; C -2.75 6.47 2.49; C 1.32 1.39 1.59; C 0.31 1.38 2.75"}}, {"copies": 3, "per_nm²": 3.2, "each_further_copy_eV": {"rev-vdW-DF2": 0.68, "r²SCAN+rVV10": 0.66, "optB88-vdW": 0.74, "RPBE": 1.54, "range": "0.88 eV, 97% of their mean size (0.08 eV without RPBE)", "signs": "agree"}, "mean_of_all_copies_eV": {"rev-vdW-DF2": 0.6, "r²SCAN+rVV10": 0.56, "optB88-vdW": 0.69, "RPBE": 1.52}, "in_rev-vdW-DF2": {"copies_by_their_bonds": {"C to 3 Ru; H to 1 Ru (×2)": 3}, "bonds_to_the_slab_Å": {"C–Ru": "2.17 to 2.35", "H–Ru": "1.92 to 1.94"}, "to_the_nearest_other_copy_Å": "4.62 to 4.71", "mean_bader_charge_e": -0.31, "work_function_eV": 3.81, "largest_move_of_a_slab_atom_Å": 0.05, "structure_Å": "C -3.39 5.31 1.60; C -3.08 4.50 2.88; C 1.49 6.69 1.60; C 1.77 5.88 2.89; C 1.33 1.37 1.60; C 0.31 1.37 2.75"}}, {"copies": 4, "per_nm²": 4.3, "each_further_copy_eV": {"rev-vdW-DF2": 0.91, "r²SCAN+rVV10": 0.88, "optB88-vdW": 0.99, "RPBE": 1.92, "range": "1.04 eV, 89% of their mean size (0.11 eV without RPBE)", "signs": "agree"}, "mean_of_all_copies_eV": {"rev-vdW-DF2": 0.68, "r²SCAN+rVV10": 0.64, "optB88-vdW": 0.77, "RPBE": 1.62}, "in_rev-vdW-DF2": {"copies_by_their_bonds": {"C to 3 Ru; H to 1 Ru (×2)": 4}, "bonds_to_the_slab_Å": {"C–Ru": "2.15 to 2.36", "H–Ru": "1.88 to 1.93"}, "to_the_nearest_other_copy_Å": "3.80 to 4.25", "mean_bader_charge_e": -0.33, "work_function_eV": 3.51, "largest_move_of_a_slab_atom_Å": 0.06, "structure_Å": "C 5.65 1.35 1.53; C 6.37 1.35 2.89; C 1.48 6.66 1.59; C 1.74 5.87 2.90; C 1.49 1.30 1.59; C 1.77 0.57 2.91; C -3.38 5.52 1.59; C -3.12 6.25 2.92"}}, {"copies": 5, "per_nm²": 5.4, "each_further_copy_eV": {"rev-vdW-DF2": 1.4, "r²SCAN+rVV10": 1.48, "optB88-vdW": 1.28, "RPBE": 2.46, "range": "1.18 eV, 71% of their mean size (0.20 eV without RPBE)", "signs": "agree"}, "mean_of_all_copies_eV": {"rev-vdW-DF2": 0.82, "r²SCAN+rVV10": 0.81, "optB88-vdW": 0.87, "RPBE": 1.79}, "in_rev-vdW-DF2": {"copies_by_their_bonds": {"C to 2 Ru; H to 1 Ru": 2, "C to 3 Ru; H to 1 Ru (×2)": 2, "C to 3 Ru; H to 1 Ru": 1}, "bonds_to_the_slab_Å": {"C–Ru": "2.16 to 2.44", "H–Ru": "1.82 to 1.97"}, "to_the_nearest_other_copy_Å": "2.91 to 4.10", "mean_bader_charge_e": -0.31, "work_function_eV": 3.56, "largest_move_of_a_slab_atom_Å": 0.32, "structure_Å": "C 2.29 3.99 1.95; C 1.08 4.00 2.89; C -3.29 5.47 1.61; C -2.87 6.08 2.96; C 5.69 1.35 1.54; C 6.43 1.36 2.90; C 2.13 6.90 1.95; C 3.16 6.84 3.08; C 0.82 0.11 1.56; C 1.60 0.21 2.89"}}, {"copies": 6, "per_nm²": 6.5, "each_further_copy_eV": {"rev-vdW-DF2": 1.62, "r²SCAN+rVV10": 1.73, "optB88-vdW": 1.43, "RPBE": 2.84, "range": "1.41 eV, 74% of their mean size (0.30 eV without RPBE)", "signs": "agree"}, "mean_of_all_copies_eV": {"rev-vdW-DF2": 0.96, "r²SCAN+rVV10": 0.96, "optB88-vdW": 0.96, "RPBE": 1.97}, "in_rev-vdW-DF2": {"copies_by_their_bonds": {"C to 2 Ru; H to 1 Ru": 4, "C to 1 Ru": 1, "C to 3 Ru; H to 1 Ru (×2)": 1}, "bonds_to_the_slab_Å": {"C–Ru": "2.10 to 2.50", "H–Ru": "1.81 to 1.90"}, "to_the_nearest_other_copy_Å": "2.88 to 3.52", "mean_bader_charge_e": -0.27, "work_function_eV": 3.8, "largest_move_of_a_slab_atom_Å": 0.31, "structure_Å": "C 4.29 5.62 1.72; C 4.72 4.69 2.83; C 2.23 1.44 1.96; C 3.27 1.41 3.08; C 2.37 8.42 2.20; C 1.07 8.75 2.91; C 0.72 5.35 1.52; C 1.04 5.16 3.01; C 7.22 2.57 1.87; C 8.39 2.35 2.82; C -2.52 8.05 1.96; C -3.63 8.22 3.00"}}, {"copies": 7, "per_nm²": 7.6, "each_further_copy_eV": {"rev-vdW-DF2": 1.83, "r²SCAN+rVV10": 1.76, "optB88-vdW": 1.9, "RPBE": 3.25, "range": "1.49 eV, 68% of their mean size (0.14 eV without RPBE)", "signs": "agree"}, "mean_of_all_copies_eV": {"rev-vdW-DF2": 1.08, "r²SCAN+rVV10": 1.08, "optB88-vdW": 1.1, "RPBE": 2.15}, "in_rev-vdW-DF2": {"copies_by_their_bonds": {"C to 2 Ru; H to 1 Ru": 6, "C to 1 Ru": 1}, "bonds_to_the_slab_Å": {"C–Ru": "2.13 to 2.46", "H–Ru": "1.83 to 1.92"}, "to_the_nearest_other_copy_Å": "3.19 to 3.37", "mean_bader_charge_e": -0.28, "work_function_eV": 3.64, "largest_move_of_a_slab_atom_Å": 0.18, "structure_Å": "C 2.06 2.56 2.20; C 3.09 2.15 3.25; C -1.00 6.67 1.77; C -1.04 7.64 2.95; C 5.85 1.01 1.70; C 6.45 0.48 3.02; C 2.69 6.52 1.84; C 2.15 5.95 3.16; C -3.82 8.49 1.63; C -4.70 8.95 2.80; C 8.63 3.19 1.55; C 8.42 3.33 3.07; C 5.52 4.68 1.76; C 5.72 5.42 3.09"}}, {"copies": 8, "per_nm²": 8.6, "each_further_copy_eV": {"rev-vdW-DF2": 2.99, "r²SCAN+rVV10": 3.0, "optB88-vdW": 3.07, "RPBE": 4.5, "range": "1.51 eV, 45% of their mean size (0.08 eV without RPBE)", "signs": "agree"}, "mean_of_all_copies_eV": {"rev-vdW-DF2": 1.32, "r²SCAN+rVV10": 1.32, "optB88-vdW": 1.34, "RPBE": 2.44}, "in_rev-vdW-DF2": {"copies_by_their_bonds": {"C to 2 Ru; H to 1 Ru": 3, "C to 1 Ru": 2, "C to 3 Ru; H to 1 Ru (×2)": 2, "C to 2 Ru; H to 1 Ru (×2)": 1}, "bonds_to_the_slab_Å": {"C–Ru": "2.10 to 2.51", "H–Ru": "1.78 to 1.97"}, "to_the_nearest_other_copy_Å": "2.79 to 3.18", "mean_bader_charge_e": -0.28, "work_function_eV": 3.46, "largest_move_of_a_slab_atom_Å": 0.27, "structure_Å": "C 7.73 2.69 1.93; C 7.05 2.89 3.28; C -0.52 7.69 1.49; C -0.02 7.27 2.88; C 3.66 6.06 1.91; C 3.31 5.75 3.38; C -4.08 9.49 1.50; C -3.47 9.61 2.89; C 1.25 3.95 1.63; C 1.04 3.54 3.10; C 2.17 9.47 1.96; C 3.05 9.35 3.21; C 3.94 2.72 1.79; C 4.01 1.70 2.92; C -2.78 5.81 2.18; C -3.26 6.54 3.43"}}, {"copies": 9, "per_nm²": 9.7, "each_further_copy_eV": {"rev-vdW-DF2": 3.61, "r²SCAN+rVV10": 3.58, "optB88-vdW": 3.72, "RPBE": 5.38, "range": "1.80 eV, 44% of their mean size (0.14 eV without RPBE)", "signs": "agree"}, "mean_of_all_copies_eV": {"rev-vdW-DF2": 1.57, "r²SCAN+rVV10": 1.57, "optB88-vdW": 1.61, "RPBE": 2.77}, "in_rev-vdW-DF2": {"copies_by_their_bonds": {"C to 2 Ru; H to 1 Ru": 8, "C to 3 Ru; H to 1 Ru (×2)": 1}, "bonds_to_the_slab_Å": {"C–Ru": "2.16 to 2.46", "H–Ru": "1.78 to 1.97"}, "to_the_nearest_other_copy_Å": "2.69 to 3.03", "mean_bader_charge_e": -0.28, "work_function_eV": 3.4, "largest_move_of_a_slab_atom_Å": 0.32, "structure_Å": "C 2.09 3.93 1.92; C 2.90 3.97 3.21; C 5.97 7.61 1.88; C 5.49 6.96 3.18; C -1.01 7.33 1.85; C -1.22 7.17 3.36; C 5.77 0.38 1.72; C 5.17 0.61 3.13; C 8.80 1.23 1.74; C 8.45 0.67 3.12; C -1.07 4.40 1.86; C -0.69 3.97 3.29; C 5.64 3.93 1.57; C 6.09 3.78 3.02; C 2.64 1.30 1.82; C 1.91 1.19 3.15; C 2.74 6.89 1.81; C 2.02 6.91 3.15"}}, {"copies": 10, "per_nm²": 10.8, "each_further_copy_eV": {"rev-vdW-DF2": 6.67, "r²SCAN+rVV10": 6.85, "optB88-vdW": 6.78, "RPBE": 8.39, "range": "1.72 eV, 24% of their mean size (0.18 eV without RPBE)", "signs": "agree"}, "mean_of_all_copies_eV": {"rev-vdW-DF2": 2.08, "r²SCAN+rVV10": 2.1, "optB88-vdW": 2.12, "RPBE": 3.33}, "in_rev-vdW-DF2": {"copies_by_their_bonds": {"C to 2 Ru; H to 1 Ru": 4, "C to 2 Ru": 3, "C to 1 Ru": 2, "C to 1 Ru; C to 2 Ru; H to 1 Ru (×2)": 1}, "bonds_to_the_slab_Å": {"C–Ru": "2.05 to 2.51", "H–Ru": "1.72 to 1.94"}, "to_the_nearest_other_copy_Å": "2.45 to 2.89", "mean_bader_charge_e": -0.26, "work_function_eV": 3.4, "largest_move_of_a_slab_atom_Å": 0.54, "structure_Å": "C -0.88 4.30 1.95; C -0.71 4.04 3.45; C 5.70 0.19 1.70; C 5.11 0.57 3.06; C 6.26 3.12 2.33; C 6.08 3.55 3.80; C 2.69 1.42 1.80; C 2.02 1.39 3.17; C 2.53 7.07 1.92; C 1.82 7.11 3.27; C 6.52 5.49 1.80; C 5.04 5.46 1.86; C -1.05 7.38 1.76; C -1.33 7.26 3.26; C 2.08 4.26 2.03; C 2.86 4.20 3.33; C 5.56 8.36 2.04; C 5.32 7.78 3.46; C -1.06 1.42 1.80; C -1.31 0.74 3.15"}}], "denser_layers": "The search stopped once further copies bound over 3.5 eV more weakly than a lone one on PET-MAD. Beyond 9 in the cell further copies bind over 3.5 eV more weakly than a lone one in rev-vdW-DF2, so those rows are forced packings. A real layer may saturate well before that.", "lower_structures": ["In rev-vdW-DF2, with 10 in the cell, a start in which two copies came within bonding distance ended 4.09 eV a cell lower, so that layer is at best metastable."], "whether_the_methods_agree_on_further_copies": {"margin_eV": 0.05, "on_each_member's_sign": {"agree": 10, "disagree": 0}, "on_each_pair's_order": {"agree": 43, "disagree": 1, "too_close_to_tell": 1}}, "run_times": ["a search for a fragment's layers with the learned potential PET-MAD (133 atoms): 3,858 s on 16 vCPUs (AMD EPYC).", "anneals by molecular dynamics, and relaxations with a learned potential, and not DFT, 10 runs (63 to 126 atoms): 84 to 172 s each on one shared H100.", "relaxations with a learned potential, and not DFT, 10 runs (63 to 126 atoms): 2 to 4 s each on one shared H100.", "rev-vdW-DF2 relaxation of a slab in our DFT code, 43 runs (56 to 126 atoms): 27 to 1,255 s each on 16 vCPUs (AMD EPYC, Intel Xeon).", "rev-vdW-DF2 single point on a slab in our DFT code, with a search for lower electronic states, 12 runs (56 to 126 atoms): 19 to 816 s each on 16 vCPUs (AMD EPYC, Intel Xeon).", "r²SCAN+rVV10 single point on a slab in our DFT code, with a search for lower electronic states, 11 runs (56 to 126 atoms): 107 to 430 s each on 16 vCPUs (AMD EPYC, Intel Xeon).", "optB88-vdW single point on a slab in our DFT code, with a search for lower electronic states, 11 runs (56 to 126 atoms): 43 to 149 s each on 16 vCPUs (AMD EPYC, Intel Xeon).", "RPBE single point on a slab in our DFT code, with a search for lower electronic states, 11 runs (56 to 126 atoms): 29 to 76 s each on 16 vCPUs (AMD EPYC, Intel Xeon)."]}